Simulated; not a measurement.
{"formula": "BaAuSF", "space_group": "Cmme", "property": "self-trapping of a carrier as a small polaron", "of": {"carrier": "hole"}, "method": {"name": "r²SCAN supercell at one k-point, searched from several distortions in PBEsol, with the carrier's self-interaction avoided by taking its energy from an orbital of the distorted, neutral cell and its forces from a run with a twentieth of it", "program": "VASP 6.6.1, with our DFT code for the permittivities", "known_error": "In 34 cases in oxides and halides, of which only three were free holes, it agreed with measurement on whether a carrier traps itself."}, "notes": ["A starting distortion around a single atom was calculated for Au, S and F, and for no other element.", "The values leave out spin–orbit coupling.", "The remaining notes are on the crystal's structure and ground state.", "In our tests on compounds of Rh, Ir, Pd, Pt or Au with oxygen or a halogen, the gap in r²SCAN was typically 30 to 50% narrower than HSE06's, which may itself be too wide.", "With spin–orbit coupling a gap in r²SCAN is usually too narrow, so it needn't be nearer the real one than the gap without."], "values": {"trapping_energy_eV": 0.0}, "structure": {"cell": {"a": 6.247, "b": 6.217, "c": 9.185}, "sites": [["Ba", "4g", 0, 0.25, 0.3389], ["Au", "4e", 0.25, 0.25, 0], ["S", "4g", 0, 0.25, 0.8078], ["F", "4b", 0.25, 0, 0.5]], "relaxed_in": "r²SCAN", "starting_structure": "a guess, made by putting other elements into another crystal's structure, and relaxing or resizing it with learned potentials"}, "ground_state": {"method": "r²SCAN", "program": "our DFT code", "energy_above_hull_meV_per_atom": 0, "magnetic_order": "none"}, "notes_on_the_results": {"notes": ["The supercell has 48 atoms, and its images lie 9.9 Å apart. In that cell, at one mean-value k-point, away from Γ, VASP relaxed five starting distortions with PBEsol, in which none bound the hole, and then the likeliest of them with r²SCAN. In r²SCAN, at that k-point, the undistorted cell's highest filled orbital is 67% on Au and 29% on S, counting only what lies within spheres about the atoms.", "No self-trapped hole was found. From the likeliest starting structure it spread too far to count as localised in both functionals, even when the forces that it exerts on the atoms were artificially increased. So the trapping energy is given as 0. A large polaron, wider than the cell, isn't ruled out."]}, "run_times": {"this_property": ["Our DFT code, r²SCAN DFPT Γ-point phonons, permittivity and Born charges with their ground state (8 atoms, 72 k-points, further k-points of its own for the field's response): 55 s on 16 vCPUs (AMD EPYC)."]}}